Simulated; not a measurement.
{"formula": "NbVSnC", "space_group": "P-3m1", "property": "magnetic moments under pressure", "method": {"name": "r²SCAN, from cells of slightly less and more volume with the shape and atoms relaxed, at 0 K", "program": "dft", "known_error": "In our tests of r²SCAN on three strongly magnetic metals, the net moment's fall with pressure was within 12% of the measured one in two of them, but three times too small in YFe₂, and in 29 crystals whose d ln m/d ln V was 1 or more, another meta-GGA found no magnetic order in half, and typically differed by a factor of two in the rest."}, "notes": ["The values leave out spin–orbit coupling.", "The remaining notes are on the crystal's structure and ground state.", "r²SCAN puts grey tin, the reference for Sn, about 0.1 eV per atom too far below white tin, the metal (against the real difference in Mehl et al., arXiv:2010.07168). So a metal's formation energy can be about 0.1 eV too high for each Sn atom, as our fit to measured intermetallics also finds, with a wide scatter. That changes its energy above the hull only where elemental Sn is a competing phase."], "caution": "The crystal's structure or ground state is in some doubt; see the notes after the results.", "values": {"log_moment_slope_with_log_volume": 11.5, "hydrostatic_bulk_modulus_GPa": 158}, "structure": {"cell": {"a": 3.193, "c": 13.36}, "sites": [["Nb", "2d", "1/3", "2/3", 0.0877], ["V", "2d", "1/3", "2/3", 0.43], ["Sn", "2d", "1/3", "2/3", 0.7361], ["C", "1a", 0, 0, 0], ["C", "1b", 0, 0, 0.5]], "relaxed_in": "r²SCAN", "starting_structure": "a calculated one, made by putting other elements into a structure from the Materials Project or the Crystallography Open Database and relaxing it with the learned potential PET-OMat"}, "ground_state": {"method": "r²SCAN", "program": "dft", "energy_above_hull_meV_per_atom": 34, "magnetic_order": "antiferromagnetic", "kind_of_order_is_decided_in_this_method": false}, "notes_on_the_results": {"notes": ["With 2% less and more volume (steps of 0.02 in ln V), and the shape and atoms relaxed, in the same magnetic order, the pressure changes by +3.34 and −2.98 GPa, which is a bulk modulus of 158 GPa. Each 1% of volume changes a by 0.32% and c by 0.35%.", "The integral of the spin density's size, which is 0.14 μB per atom, changes by −21.84% when squeezed and by +24.17% when stretched, so d ln m/d ln V is 11.50.", "The remaining notes are on the crystal's structure and ground state.", "The magnetic order is undecided, since the lowest states are too close to rank with confidence. Only some starts reach its moments, and DFT often gives such a metal moments that the real one lacks, so this one's may not be real."]}, "run_times": {"this_property": ["r²SCAN relaxation in a fixed cell, 5 runs (16 atoms, 512 k-points, spin-polarised): from 20 s to 46 s (both of those: 4 steps) on 16 vCPUs, summing to 2.8 min."]}}